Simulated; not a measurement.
{"formula": "SnSe", "space_group": "Cmcm", "property": "spin–orbit splittings at the band edges", "method": {"name": "r²SCAN with spin–orbit coupling", "program": "dft", "known_error": "In our tests on 11 semiconductors with no atom heavier than tellurium, r²SCAN's split-off energies were typically 5% under the measured ones (in Carrier and Wei, arXiv:cond-mat/0403409), while its gaps are usually too narrow, and its spin splittings have had only one test against measurement (Sakano et al., arXiv:1205.3005)."}, "notes": ["The bands, and so the gap, were made self-consistent with spin–orbit coupling, with no atom moved.", "The crystal has an inversion, which with time reversal keeps every level twofold, so no band's spins are split.", "Coordinates of k are in the reciprocal axes of the conventional cell.", "The remaining notes are on the crystal's structure and ground state.", "A real form can lie above another if it is made at high pressure or temperature. DFT can also misrank two forms, as r²SCAN puts rutile above anatase, and hcp Co above bcc."], "caution": "The crystal's structure or ground state is in some doubt; see the notes after the results.", "structure": {"cell": {"a": 4.249, "b": 11.787, "c": 4.224}, "sites": [["Sn", "4c", 0, 0.1252, 0.25], ["Se", "4c", 0, 0.3547, 0.25]], "relaxed_in": "r²SCAN+rVV10", "starting_structure": "a measured one from the Crystallography Open Database"}, "values": {"r²SCAN_gap_without_the_coupling_eV": 0.31, "r²SCAN_gap_with_the_coupling_eV": 0.29, "valence_top_at": "near k = (0, 1, 0.33)", "conduction_bottom_at": "zone-boundary point k = (0, 1, 0)", "valence_spin_splitting_meV": 0, "valence_spin_splitting_coefficient_α_eV_Å": 0, "conduction_spin_splitting_meV": 0, "conduction_spin_splitting_coefficient_α_eV_Å": 0}, "measured": ["Measured on SnSe (Pnma): band gap 0.88 eV (polycrystal, 95% dense, UV-Vis-NIR reflectance).", "Measured on SnSe (phase not stated): band gap 0.9 eV (indirect, bulk).", "Measured on SnSe (orthorhombic, Pnma): band gap 0.9 eV."], "ground_state": {"method": "r²SCAN+rVV10", "program": "dft", "energy_above_hull_meV_per_atom": 20, "magnetic_order": "none"}, "notes_on_the_results": {"notes": ["Without the coupling, neither edge is a threefold level that lies clear of the other bands, so no split-off energy is given.", "The remaining notes are on the crystal's structure and ground state.", "The crystal lies 20 meV per atom above another structure of this formula, one from the Materials Project in space group Pnma.", "In r²SCAN+rVV10, a gap as narrow as this crystal's is often half the real one, or less."]}, "run_times": {"this_property": ["r²SCAN single point, 2 runs (4 atoms): 9 s (120 k-points) and 10 s (420 k-points) on 4 vCPUs.", "r²SCAN single point with band energies, 3 runs (4 atoms, 216 k-points): from 7 s (bands at 24 k-points) to 18 s (bands at 203 k-points) on 4 vCPUs, summing to 34 s.", "r²SCAN+SOC single point with band energies (4 atoms, 160 k-points, with a search for the band edges): 51 s on 16 vCPUs (Intel Xeon).", "Together these used 17 vCPU-minutes."]}}